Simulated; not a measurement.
{"formula": "In2UCl6", "space_group": "P2_1/c", "property": "band gap", "method": {"name": "HSE06, without phonons or spin–orbit coupling", "program": "dft", "known_error": "We have no test on such magnets, and in our tests on four magnetic dioxides of actinides HSE06 missed the measured gap by 0.3 eV on average."}, "notes": ["The least direct gap is taken within one spin.", "Spin–orbit coupling, which is left out, splits the 5f bands of uranium, and may change this gap markedly.", "Coordinates of k are in the reciprocal axes of the conventional cell.", "The remaining notes are on the crystal's structure and ground state.", "The ground state's moments on uranium are the spins alone, without the orbital moments that spin–orbit coupling brings. The real moments on uranium, and their order, may be quite different, or they may vanish.", "r²SCAN+U can choose the wrong magnetic order, or give one to a crystal that really has none."], "caution": "The crystal's structure or ground state is in some doubt; see the notes after the results.", "values": {"band_gap_eV": 2.97, "gap_type": "indirect", "valence_top_at": "zone-boundary point k = (0, 0.5, 0)", "conduction_bottom_at": "zone-boundary point k = (0.5, 0.5, 0)", "least_direct_gap_eV": 3.0, "least_direct_gap_at": "zone-boundary point k = (0, 0.5, 0)", "band_gap_with_spin_orbit_eV": null, "sizes_of_the_largest_moments_within_atomic_spheres_μB": {"U": 1.87}}, "structure": {"cell": {"a": 7.235, "b": 8.608, "c": 11.749, "beta": 123.88}, "sites": [["In", "4e", 0.2808, 0.0917, 0.7547], ["U", "2a", 0, 0, 0], ["Cl", "4e", 0.132, 0.0502, 0.2554], ["Cl", "4e", 0.2345, 0.7435, 0.0714], ["Cl", "4e", 0.3522, 0.1487, 0.036]], "relaxed_in": "r²SCAN+U (U = 1 eV on uranium)", "starting_structure": "a calculated one from the Alexandria database"}, "ground_state": {"method": "r²SCAN+U", "program": "dft", "energy_above_hull_meV_per_atom": 51, "band_gap_eV": 1.9, "band_gap_with_spin_orbit_eV": 1.63, "magnetic_order": "ferromagnetic", "kind_of_order_is_decided_in_this_method": false}, "notes_on_the_results": {"notes": ["Both edges belong to the majority spin.", "HSE06 with spin–orbit coupling isn't set up here for magnets. The change that the coupling makes in r²SCAN+U would leave a gap of 2.69 eV, but what it does to this partly filled shell there needn't hold in HSE06.", "The remaining notes are on the crystal's structure and ground state.", "The crystal's relaxation moved far from the starting structure.", "The magnetic order is undecided, since the lowest states are too close to rank with confidence. The spins lie 7.2 Å or more apart and hardly couple, so they would be paramagnetic at all but the lowest temperatures."]}, "run_times": {"this_property": ["HSE06 single point with band energies (18 atoms, 12 k-points, bands at 8 k-points, spin-polarised): 47 min on 16 vCPUs (AMD EPYC).", "HSE06 single point with band energies (18 atoms, 12 k-points, bands at 8 k-points, spin-polarised): 17 min on 32 vCPUs (AMD EPYC).", "PBEsol+U single point, 2 runs (18 atoms, 4 k-points, spin-polarised): 21 s to 5.2 min each on 4 vCPUs.", "PBEsol+U search for the lowest filling of the orbitals (18 atoms, 4 k-points, spin-polarised, light settings): 4.8 min on 4 vCPUs (Intel Xeon 6975P-C).", "Together these used 23 vCPU-hours."]}}